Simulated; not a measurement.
{"material": "amorphous Ge₄₈Te₅₂", "family": "selector and phase-change alloys", "design": {"base": "Ge", "second": "Te", "second_percent": 52, "third": null, "third_percent": 0, "fourth": null, "fourth_percent": 0}, "nominal_atomic_percent": {"Ge": 48.0, "Te": 52.0}, "method": "One cell of this glass, which learned potentials quenched from the melt and DFT then relaxed. One cell's values scatter about the glass's. The melts were cooled under a load, which was chosen to bring six trial glasses near their measured densities. So fast a quench leaves more disorder than a real glass has, and the composition may really crystallise or unmix. VASP then calculated the cells in r²SCAN+rVV10 at one k-point, without spin. A cell counts as relaxed if no force is over 0.15 eV/Å. A learned potential proposes how the ions follow a strain or a field, and directions in which it slides are pinned. That can leave one cell's modulus a fifth too high. The moduli are Voigt's averages, an upper bound. Neighbours are counted within 0.4 Å of the sum of their covalent radii but not across four-membered rings, and their means are over the atoms. The mean bond length averages each kind of bond's median. The formation energy is from the elements' crystals and molecules, whose runs had their own cutoff and k-meshes, with no correction. The electrons' responses are plain r²SCAN's. The spectrum is of independent electrons on a finer mesh, with the empty bands raised by HSE06's shift. Tauc's line is fitted where α is 100,000 to 400,000 per cm. The index is at 1550 nm, from that spectrum alone. The index leaves out the defects' absorption, below the Tauc gap or under 0.25 eV in r²SCAN. A nearly gapless cell's index can be a fifth from the others'.", "check_against_measurements": {"summary": "Against measurements on chalcogenide films and glasses, this method's mean error, and its root-mean-square error in a change, were: density 3% low and 4% (32 cases, and 1 with no value); Young's modulus 14% low and 20% (32 cases); index 7% high and 11% (18 cases); dielectric constant κ 4% high and 24% (8 cases, and 2 with no value); Tauc gap 22% low and 29% (27 cases). Over amorphous materials of all sorts, they were 1% high and 2% for 50 bond lengths, and 1% high and 13% for 53 coordination numbers. Between like materials the Tauc gap did no better than predicting no change. There were too few cases to judge dielectric constant κ. No formation energy or thermal conductivity was compared.", "properties": {"density": {"bar": "met", "least_change_taken_as_resolved": "10%"}, "Young's modulus": {"bar": "missed, with an error in a change of 20%, against a bar of 13% and 44% for predicting no change", "least_change_taken_as_resolved": "22%"}, "refractive index": {"bar": "missed, with an error in a change of 11%, against a bar of 3.5% and 22% for predicting no change", "least_change_taken_as_resolved": "13%"}, "mean bond length": {"bar": "missed, with an error in a change of 2.7% among films, against a bar of 2% and 22% for predicting no change", "least_change_taken_as_resolved": "4%"}, "mean coordination number": {"bar": "missed, with an error in a change of 13% (15% among films), against a bar of 10% and 69% for predicting no change", "least_change_taken_as_resolved": "17%"}}, "failed": {"Tauc gap, between like materials": "an error in a change of 29%, against a bar of 9% and 24% for predicting no change"}}, "atoms_in_the_cell": {"Ge": 48, "Te": 52}, "density_g_per_cm3": 5.6, "youngs_modulus_gpa": 30.155, "mean_coordination": 2.98, "mean_bond_length_angstrom": 2.678, "formation_energy_ev_per_atom": 0.063, "refractive_index": 4.721, "bulk_modulus_gpa": 23.836, "shear_modulus_gpa": 11.696, "hse06_gap_between_levels_at_gamma_ev": 0.322, "failures": ["It gave no response to a field. Its gap in r²SCAN is under 0.25 eV, which is too narrow for a finite field."], "structure_from_the_learned_potential": {"cubic_cell_side_angstrom": 14.433, "positions_angstrom": {"Ge": [[0.996, 2.551, 0.473], [7.29, 13.49, 8.802], [7.214, 7.153, 11.917], [7.31, 7.153, 9.429], [11.562, 5.185, 10.957], [12.747, 2.371, 8.609], [13.492, 13.382, 13.226], [11.085, 2.186, 13.736], [7.08, 4.132, 1.713], [5.155, 7.47, 13.503], [10.886, 11.759, 9.035], [13.203, 6.933, 8.034], [1.053, 5.969, 12.498], [0.703, 3.357, 12.604], [5.132, 7.114, 6.479], [3.237, 2.959, 1.473], [9.379, 8.114, 8.399], [11.239, 14.148, 6.109], [6.598, 0.543, 14.003], [11.423, 1.712, 4.628], [4.978, 0.719, 6.244], [3.848, 12.434, 9.535], [6.06, 0.706, 3.806], [8.866, 12.771, 2.668], [9.103, 4.882, 6.867], [5.488, 11.536, 1.026], [3.587, 3.458, 9.857], [10.112, 8.224, 6.02], [13.519, 13.078, 6.671], [12.956, 0.678, 2.56], [8.116, 3.157, 10.865], [3.515, 4.998, 2.816], [11.586, 4.343, 0.534], [0.906, 8.131, 7.061], [3.943, 0.836, 2.533], [14.017, 10.504, 2.252], [11.12, 10.315, 4.735], [2.258, 14.008, 8.332], [1.276, 9.877, 13.413], [3.109, 8.17, 10.079], [3.589, 7.01, 1.293], [1.071, 7.72, 4.545], [7.051, 10.971, 11.893], [7.165, 9.15, 3.314], [5.868, 2.264, 10.014], [14.326, 11.155, 10.17], [9.562, 7.601, 0.772], [2.898, 8.613, 3.101]], "Te": [[5.266, 12.563, 7.168], [12.908, 12.41, 3.626], [8.899, 9.02, 12.513], [4.594, 9.92, 12.734], [12.952, 1.979, 11.912], [9.798, 9.995, 2.278], [13.945, 4.811, 9.46], [4.107, 13.807, 0.351], [14.197, 14.027, 9.148], [7.968, 7.134, 4.989], [0.644, 14.402, 0.868], [12.653, 10.659, 7.419], [5.112, 3.479, 14.203], [13.57, 3.53, 2.077], [6.887, 7.25, 1.327], [9.043, 2.791, 5.146], [1.768, 12.791, 5.919], [3.723, 5.948, 11.668], [10.053, 5.284, 2.379], [7.045, 1.59, 7.721], [4.561, 9.363, 4.905], [2.879, 2.014, 7.552], [1.092, 6.718, 0.608], [2.152, 10.925, 2.153], [1.532, 12.3, 12.043], [11.773, 6.117, 5.949], [1.968, 10.406, 8.038], [6.526, 4.971, 8.326], [13.405, 2.687, 6.033], [7.744, 12.369, 14.173], [9.125, 1.157, 12.275], [1.92, 0.743, 4.189], [5.599, 14.124, 10.959], [11.493, 7.871, 9.928], [7.873, 1.325, 1.914], [1.564, 5.157, 4.579], [8.541, 5.024, 12.672], [2.642, 6.412, 7.955], [0.388, 8.423, 11.132], [12.454, 6.244, 13.428], [11.727, 11.61, 11.449], [11.193, 14.396, 0.663], [6.298, 12.43, 3.556], [9.374, 12.436, 5.444], [5.653, 4.198, 4.079], [13.123, 10.561, 14.25], [8.582, 10.601, 8.706], [13.198, 8.273, 3.389], [5.632, 8.908, 8.521], [10.576, 14.363, 8.65], [10.089, 3.461, 8.993], [2.457, 1.736, 11.57]]}}, "structure_relaxed_by_dft": {"cubic_cell_side_angstrom": 14.424, "positions_angstrom": {"Ge": [[0.838, 2.71, 0.566], [7.333, 13.406, 9.345], [7.191, 7.24, 11.997], [7.405, 7.118, 9.516], [11.768, 5.067, 10.924], [12.738, 2.272, 8.561], [13.445, 13.063, 12.922], [10.91, 2.318, 13.828], [6.936, 4.204, 1.977], [5.173, 7.535, 13.606], [10.982, 11.576, 8.877], [13.285, 6.858, 7.923], [1.338, 5.944, 12.595], [0.636, 3.489, 12.654], [5.215, 7.02, 6.546], [3.064, 3.058, 1.641], [9.558, 7.847, 8.306], [11.092, 13.949, 6.004], [6.595, 0.719, 14.216], [11.118, 1.648, 4.658], [5.306, 0.609, 6.379], [3.996, 12.422, 9.496], [5.824, 0.563, 3.835], [8.785, 12.7, 2.472], [9.176, 5.066, 7.149], [5.401, 11.602, 0.813], [3.51, 3.459, 9.781], [10.224, 8.195, 5.933], [13.62, 13.194, 6.19], [12.815, 0.795, 2.578], [8.016, 3.302, 10.928], [3.389, 5.04, 3.053], [11.435, 4.548, 0.526], [0.939, 8.157, 7.088], [3.714, 0.873, 2.614], [14.04, 10.519, 2.168], [11.076, 10.284, 4.621], [2.395, 13.879, 8.136], [1.336, 9.724, 13.388], [3.277, 8.072, 10.001], [3.582, 6.971, 1.399], [1.064, 7.813, 4.574], [6.984, 11.101, 11.763], [7.273, 9.222, 3.607], [5.798, 2.246, 10.094], [14.393, 11.259, 9.798], [9.439, 7.663, 0.71], [2.922, 8.657, 3.12]], "Te": [[5.619, 12.515, 7.296], [12.835, 12.41, 3.519], [8.858, 9.213, 12.327], [4.605, 9.939, 12.602], [12.777, 2.347, 11.922], [9.913, 10.084, 2.066], [14.102, 4.698, 9.294], [4.027, 13.953, 0.371], [14.38, 13.957, 9.019], [8.054, 7.034, 5.01], [0.453, 0.124, 0.659], [12.77, 10.726, 7.065], [5.017, 3.553, 0.002], [13.33, 3.62, 2.133], [6.809, 7.524, 1.481], [8.972, 3.165, 5.242], [2.252, 12.555, 5.783], [3.859, 5.792, 11.736], [10.056, 5.587, 2.457], [7.25, 1.454, 7.979], [4.665, 9.3, 4.929], [3.095, 1.903, 7.306], [1.072, 6.649, 0.692], [2.193, 10.995, 2.193], [1.49, 12.082, 11.941], [11.915, 6.113, 5.781], [2.143, 10.297, 8.212], [6.599, 4.953, 8.313], [13.264, 2.492, 5.974], [7.703, 12.512, 14.069], [9.043, 1.272, 12.275], [1.681, 0.356, 4.132], [5.336, 14.219, 11.184], [11.694, 7.88, 9.808], [7.815, 1.376, 2.291], [1.291, 5.21, 4.624], [8.456, 5.092, 12.815], [2.719, 6.367, 7.861], [0.533, 8.079, 11.264], [12.42, 6.327, 13.359], [11.48, 11.448, 11.404], [10.998, 0.076, 0.719], [6.146, 12.355, 3.428], [9.23, 12.229, 5.306], [5.492, 4.175, 4.335], [13.101, 10.464, 14.133], [8.717, 10.406, 8.366], [13.198, 8.3, 3.361], [5.722, 8.875, 8.542], [10.564, 14.144, 8.594], [10.077, 3.387, 9.087], [2.389, 1.87, 11.612]]}}, "run_times": ["melt and quench on a learned NEP in LAMMPS, and an anneal on PET-MAD-S 1.6, 6 runs (100 atoms): 941 to 1,327 s each on 4 vCPUs (AMD EPYC).", "r²SCAN+rVV10 relaxation in VASP, 6 runs (100 atoms): 677 to 1,501 s each on 16 vCPUs (AMD EPYC, Intel Xeon).", "r²SCAN response to a field in VASP (100 atoms): 2,201 s on 16 vCPUs (AMD EPYC).", "r²SCAN+rVV10 force constants in VASP (100 atoms): 415 s on 16 vCPUs (AMD EPYC).", "r²SCAN+rVV10 elastic constants in VASP, 6 runs (100 atoms): 776 to 1,360 s each on 16 vCPUs (AMD EPYC, Intel Xeon).", "HSE06 levels in VASP, 4 runs (100 atoms): 151 to 195 s each on 16 vCPUs (AMD EPYC, Intel Xeon).", "r²SCAN optical spectrum in VASP, 4 runs (100 atoms): 371 to 594 s each on 16 vCPUs (AMD EPYC, Intel Xeon).", "r²SCAN response to a field in VASP, with no result, 3 runs: 56 to 70 s each on 16 vCPUs (AMD EPYC, Intel Xeon)."]}